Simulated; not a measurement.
{"step": "Mo(PhEt)2* → Mo(PhEt)* + PhEt*", "covered_by": "CO*, 16 in the cell, or 9.1 a nm²", "abbreviations": {"PhEt": "ethylbenzene, C8H10"}, "face": "Mo(110)", "about": "Part of a network of reactions for the thermal atomic layer deposition of Mo on itself. The slab was cut from the crystal at rev-vdW-DF2's lattice (a = 3.149 Å), and is 6.7 Å thick, with its lowest 50% of atoms held. In rev-vdW-DF2's tests of this slab with Cl, CO and an adatom, a finer k-mesh than the energies' moved an energy of adsorption by up to 0.03 eV (1.5%), a wider cell (where the site was the same) by 0.02 eV (0.8%), and more held layers by 0.02 eV (0.9%), where the percentages are of those energies' mean size. ", "method": "Plane-wave PAW DFT in our DFT code. rev-vdW-DF2 made the structures and vibrations, from starts that learned potentials proposed, and r²SCAN+rVV10, optB88-vdW and RPBE are single points on those structures. optB88-vdW is close kin to rev-vdW-DF2, so their agreement shows little. RPBE has no dispersion, so it binds large fragments too weakly, to the slab and to each other. A star marks what is adsorbed. Energies are electronic, with no zero-point energy unless they say so. PET-MAD ran with D3 dispersion. The slab is Mo100, with its lowest 50 atoms held, in a cell of 1.75 nm² by 27.5 Å, with a dipole correction. Its k-mesh is 2×2 shifted for structures and 3×3 for energies, which are extrapolated from a Gaussian smearing of 0.2 eV. Each energy had a search for lower electronic states. rev-vdW-DF2's also tested for a magnet, and the other methods have spin only where it found one. In a bond or a structure the slab's atoms are marked (s) and the layer's (l), and z is from the slab's highest atom under the layer alone. Atoms count as bonded within 1.22 times the sum of their covalent radii plus 0.1 Å, and hollows of different stacking aren't told apart. Wavenumbers are with the slab held still, so by the reduced mass the stretch of a bond to one of its atoms is too low, by up to about half where that atom is much the lighter. The layer is held still too, so the stretch of a heavy atom's bond to one of its light atoms can be several times too low. The layer's copies are spectators, and whatever the equation names is added to them. Every structure has that same count, which stay whole on the slab but are arranged anew, and its energy is taken against the layer alone, as its own search arranged it, which needn't be the lowest way. What is added can squeeze the spectators into the rest of a small cell, which can cost more than on a wide face at this coverage. Only a metal atom that is added, bare or in a complex, may bond to spectators, and not if one of its ligands is their like. Any other bond to one counts as another species, and so as another step. Whether such a layer would form, or last at a process's temperature, isn't tested here. Each reactant and product is at its lowest found, in a cell of its own with the whole layer. But Mo(PhEt)2* was sought by landing the free molecule, so a lower form may lie behind a barrier. A path may pass through such a form, and the values still count from the given one.", "the_layer_alone_in_rev-vdW-DF2": {"copies_by_their_bonds": {"C to 1 Mo": 5, "C to 3 Mo": 4, "C to 2 Mo": 3, "C to 2 Mo; O to 1 Mo": 2, "C to 3 Mo; O to 1 Mo": 1, "C to 4 Mo; O to 2 Mo": 1}}, "search": "The learned potential PET-MAD began 32 scans, tried tops in 32 further arrangements of the spectators, and refined the lowest. DFT tried 4 of its lowest paths, and a lower one may exist. Moves between sites, of the spectators too, are taken to be faster than the step.", "known_errors": ["Against 15 barriers of small molecules on Ru, Rh, Ir and NiAl, derived from measurements (three are those of functionals that match molecular beams, one of them RPBE), the mean absolute error was 0.41 eV (46% of the mean size) in rev-vdW-DF2, 0.50 (55%) in r²SCAN+rVV10, 0.35 (39%) in optB88-vdW and 0.16 (18%) in RPBE. On average rev-vdW-DF2 put the 7 from the gas 0.56 eV (77%) too low, the 5 splittings on the surface 0.29 eV (31%) too low and the 3 recombinations 0.28 eV (22%) too high. In rev-vdW-DF2, 29 differences between them of over 0.2 eV (0.87 on average) were 58% off, and 86% had the right sign. So rev-vdW-DF2 missed our pass mark (0.2 eV and 25%, with differences under 50% off and 85% right in sign). RPBE met it. Trends between faces are barely tested. No measured case had a halogen, a precursor or a large ligand, or was on Mo or a silicide.", "In all 26 whole reactions that were checked against tabulated enthalpies (of metal halides, carbonyls and RuO₄), all four methods put the way from the gaseous precursor to the film too far uphill, by a mean 1.6 to 1.9 eV a molecule (47% to 57% of the mean size). Their spread doesn't show this error, and how it's shared among the steps is unknown.", "That check is of clean faces. Among spectators only two values were checked, water's binding among O on Ru and CO's barrier to burning among O on Rh (with 0.44 of a layer, against the measured 0.5), and the mean absolute error was 0.18 eV (20% of the mean size) in rev-vdW-DF2, 0.33 (37%) in r²SCAN+rVV10, 0.18 (21%) in optB88-vdW and 0.27 (30%) in RPBE. These are too few for a pass.", "A lower arrangement may exist. A fragment that is no step's reactant has seldom had such a start.", "It found one for 1 of the 2 that had none.", "In 14 random cases with no spin in the narrower cells, VASP's r²SCAN+rVV10 gave the saddles' heights over their two ends within 0.008 eV of this program's on average (1.0% of their mean size), and 0.04 eV at worst."], "outcome": "On the lowest proposed path DFT couldn't converge this step's saddle, so the barrier is only an estimate, which may be too high or too low. The top is no stationary point: DFT relaxed it with its reacting coordinates held where PET-MAD's path was highest, and with springs on any other bond within the adsorbate that was about to part. Its distances from the slab were held too, as a first relaxation slid away from that point or was otherwise unsound. ", "in_rev-vdW-DF2": {"apart": {"Mo(PhEt)2*": "it lies clear of the slab"}, "at_the_top": {"bonds_to_the_slab_Å": {"C9–Mo(s)": [2.62, 2.66], "C10–Mo(s)": [2.28], "C12–Mo(s)": [2.43, 2.46, 2.57], "C14–Mo(s)": [2.27], "C16–Mo(s)": [2.42, 2.47], "C18–Mo(s)": [2.17]}, "own_bonds_Å": {"C2–C6": 1.55, "C6–C9": 1.52, "Mo1–C10": 2.19, "C9–C10": 1.47, "Mo1–C12": 2.26, "C10–C12": 1.53, "Mo1–C14": 2.21, "C12–C14": 1.5, "C14–C16": 1.48, "C9–C18": 1.45, "C16–C18": 1.48, "C20–C24": 1.52, "Mo1–C27": 2.18, "C24–C27": 1.51, "Mo1–C28": 2.25, "C27–C28": 1.44, "Mo1–C30": 2.27, "C28–C30": 1.42, "Mo1–C32": 2.2, "C30–C32": 1.43, "Mo1–C34": 2.22, "C32–C34": 1.43, "Mo1–C36": 2.17, "C27–C36": 1.46, "C34–C36": 1.42}, "bader_charge_e": -0.11, "bader_charges_e": {"Mo1": 1.29, "C2": 0.03, "C6": 0.01, "C9": -0.16, "C10": -0.42, "C12": -0.42, "C14": -0.33, "C16": -0.28, "C18": -0.22, "C20": 0.03, "C24": 0.06, "C27": -0.13, "C28": -0.12, "C30": -0.11, "C32": -0.14, "C34": -0.13, "C36": -0.16}, "work_function_eV": {"the_layer_alone": 6.41, "with_it": 5.03}, "wavenumbers_cm-1": "28i 32 46 67 96 100 109 131 134 147 169 178 210 217 220 235 269 317 326 349 361 372 398 420 426 444 470 494 501 524 532 558 583 595 605 666 681 724 733 745 757 786 789 798 815 843 854 860 873 913 926 928 960 973 976 981 1012 1018 1026 1034 1052 1063 1078 1114 1115 1127 1164 1175 1198 1237 1238 1258 1274 1283 1289 1314 1320 1340 1353 1354 1367 1387 1396 1413 1424 1427 1432 1440 1446 1458 1470 2615 2849 2915 2953 2957 2980 2989 3015 3020 3036 3039 3051 3079 3082 3083 3085 3101 3110 3132 3147", "to_the_nearest_spectators_Å": ["H19–O(l) 2.02", "H17–O(l) 2.18", "H11–O(l) 2.24"]}}, "notes": ["Mo(PhEt)2* is bound differently on the clean face (C to 1 Mo (×3); C to 3 Mo; C to 2 Mo), so the two faces' values are of unlike states.", "The clean face's top is no saddle."], "doubts": ["The barrier to getting through the layer from the gas has no estimate here, and may be what limits this step.", "Some of these results are doubtful; see the notes after them."], "notes_on_the_results": {"doubts": ["Mo(PhEt)2* has no bond to the surface, but a Bader charge of +0.93 e in rev-vdW-DF2. The energy of such a transfer of charge depends on the cell's area, and these functionals tend to overstate it."]}, "run_times": ["a search for a fragment's layers with the learned potential PET-MAD (166 atoms): 9,360 s on 16 vCPUs (AMD EPYC).", "anneals by molecular dynamics, and relaxations with a learned potential, and not DFT (132 atoms): 78 s on one shared H100.", "relaxations with a learned potential, and not DFT (132 atoms): 2 s on one shared H100.", "rev-vdW-DF2 relaxation of a slab in our DFT code, 4 runs (132 atoms): 332 to 587 s each on 16 vCPUs (AMD EPYC, Intel Xeon).", "rev-vdW-DF2 single point on a slab in our DFT code, with a search for lower electronic states, 2 runs (132 atoms): 164 to 453 s each on 16 vCPUs (AMD EPYC, Intel Xeon).", "a search for a fragment's poses with the learned potential PET-MAD (137 atoms): 719 s on 16 vCPUs (AMD EPYC).", "a search for a step's saddles with the learned potential PET-MAD, 2 runs (137 to 169 atoms): 4,761 to 5,481 s each on 16 vCPUs (AMD EPYC, Intel Xeon).", "a search for a fragment's poses among spectators with the learned potential PET-MAD (169 atoms): 1,618 s on 16 vCPUs (Intel Xeon).", "rev-vdW-DF2 search for a saddle and its ends in our DFT code, with the learned potential PET-MAD choosing the steps (169 atoms): 9,981 s on 16 vCPUs (AMD EPYC).", "a run of our DFT code that needed more memory, 2 runs (132 to 169 atoms): 203 to 239 s each on 16 vCPUs (AMD EPYC).", "rev-vdW-DF2 single point on a slab in our DFT code, with a search for lower electronic states, 2 runs (132 to 169 atoms): 519 to 1,333 s each on 32 vCPUs (AMD EPYC, Intel Xeon).", "r²SCAN+rVV10 single point on a slab in our DFT code, with a search for lower electronic states, 2 runs (132 to 169 atoms): 353 to 655 s each on 16 vCPUs (AMD EPYC, Intel Xeon).", "optB88-vdW single point on a slab in our DFT code, with a search for lower electronic states, 2 runs (132 to 169 atoms): 161 to 203 s each on 16 vCPUs (AMD EPYC, Intel Xeon).", "RPBE single point on a slab in our DFT code, with a search for lower electronic states, 2 runs (132 to 169 atoms): 167 to 350 s each on 16 vCPUs (Intel Xeon).", "rev-vdW-DF2 relaxation of a held top in our DFT code, with the learned potential PET-MAD choosing the steps (169 atoms): 352 s on 16 vCPUs (AMD EPYC).", "rev-vdW-DF2 force constants of an adsorbate by finite differences in our DFT code, 7 runs (169 atoms): 1,835 to 3,375 s each on 16 vCPUs (AMD EPYC, Intel Xeon)."]}